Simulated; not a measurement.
{"material": "amorphous SiO₂/largely crystalline HfO₂ with an oxide layer of 75% Ga and 25% Sm", "family": "dipole layers between amorphous silica and largely crystalline hafnia", "design": {"dopant": "Ga", "codopant": "Sm", "share": 25}, "added_cations_1e14_per_cm2": {"Ga": 5.44, "Sm": 1.81}, "method": "Learned potentials made this structure. NEP89 quenched the two films, and PET-MAD relaxed them, and then, with every mass set to 25 u, melted the middle of the stack at 5000 K, held it at 3200 K for 4.5 ps, cooled it to 1400 K in 9 ps and then to 100 K, and relaxed it. r²SCAN in our DFT code at 500 eV (PAW, Γ point, dipole correction) then relaxed it for up to 12 steps, towards 0.12 eV/Å. Atoms tagged 0 stayed where the potentials put them, and those tagged 2 moved as one body. The undoped stacks' and crystalline oxides' values were calculated beforehand in our DFT code, with the same PAW files. A threshold shift is the vacuum step of a blank, which is the same stack with a layer of HfO₂, less this stack's. The learned potential is poor for open 4f shells, so it melted Y in place of Sm, and only the DFT relaxation tells the two apart. There Sm is trivalent, with its 4f electrons held in the core, so their levels are left out of the gap.", "check_against_measurements": "This method missed its check: for six elements, differences between mean shifts were 0.32 V off, where 0.25 was allowed and predicting no change gives 0.44. That supports a large change's direction, and not its size. The other quantities are unchecked. No measured shift was compared for Ga. No measured shift was compared for Sm.", "limits": "There is no silicon channel, gate metal or fixed charge, and the layer was put at the interface by hand. The potentials have no explicit long-range electrostatics. PET-MAD's energies favour large dipoles more than r²SCAN's do, so it probably exaggerates differences between layers. The slab's free faces can set its gap. The melt's height is fixed by an assumed volume for each oxide, which the added thickness mostly repeats.", "note": "This is one small glass. Its step scatters from glass to glass by 0.6 to 1.2 V, depending on the layer, so only the mean of many is a prediction. A state's shares are as our DFT code divides it among the atoms, and another division would give other shares.", "caution": "Some of these results are doubtful; see the notes after them.", "zero_of_the_shifts": "The blank only adds HfO₂ to HfO₂, which should shift nothing, yet its vacuum step lies 0.26 ± 0.05 V from that of the stack with no layer, for an unknown cause. So the zero of these shifts is unsure by about that much, and those from the blank were mostly more negative than the measured ones. This layer's mean shift is negative from the blank and positive from the stack with no layer, so the calculation doesn't show which way it moves a threshold.", "threshold_shift_of_all_cells_V": {"mean": -0.118, "standard_error": 0.086, "cells": 127, "mean_from_the_stack_with_no_layer": 0.145}, "r2SCAN": {"vacuum_step_hafnia_less_silica_eV": -1.233, "slab_gap_eV": 3.903, "highest_filled_state_shares": {"O": 0.94, "Si": 0.0, "Hf": 0.04, "Sm": 0.0, "Ga": 0.01}, "lowest_empty_state_shares": {"O": 0.56, "Si": 0.02, "Hf": 0.2, "Sm": 0.02, "Ga": 0.19}, "threshold_shift_V": -0.628, "largest_force_left_eV_per_angstrom": 0.261, "dopants": {"Ga": {"effective_coordination_number": 4.04, "oxygen_bond_angstrom": 1.86, "share_of_its_oxygens_on_Si": 0.38, "share_of_its_oxygens_on_Hf": 0.71}, "Sm": {"effective_coordination_number": 4.18, "oxygen_bond_angstrom": 2.303, "share_of_its_oxygens_on_Si": 0.56, "share_of_its_oxygens_on_Hf": 0.56}}, "Si_O_Si_bridges": 41, "oxygens_on_one_Si": 14, "O_O_bonds": 0}, "structure_from_the_learned_potentials": {"cell_angstrom": [10.5, 10.5, 29.0], "elements": "O O O O Si O Si O O O O O Si O O Si Si Si O Si Si O O O Si O Si O O Si O O O Si O O O O O Si Si O O Si O O O O O Si Si O O O O O O Si Si O Si O O O Si Si O O Si O O Si O Hf Hf O O O O O O O O O O O O Hf O O Hf Hf O O O Hf Hf O O Hf O Hf Hf O Hf Hf Hf Hf O O Hf O Hf O O O O O O O O O O Hf O O O O Hf Hf Hf Hf O O O O Hf O Hf O O Hf O O O O Sm O O Ga Ga O Ga O O Ga O Ga Sm O O O Ga O", "tags": "01001111001000010100011011110001001000001110110010001011111100011010110121211222221112211222122211121112112111222212111121112122211212222221211111111111111111111111", "positions_angstrom": [[7.958, 3.794, 7.79], [6.115, 8.58, 10.207], [5.118, 6.359, 5.49], [9.864, 5.05, 6.239], [2.857, 9.833, 9.616], [0.819, 2.845, 9.988], [3.327, 4.431, 11.082], [6.394, 10.479, 12.054], [9.252, 0.925, 7.941], [0.346, 1.408, 5.808], [4.613, 3.61, 11.618], [6.62, 9.999, 7.804], [1.799, 3.466, 8.752], [5.679, 4.941, 7.579], [5.818, 0.955, 5.631], [2.33, 3.82, 13.804], [1.825, 1.175, 6.486], [5.987, 8.961, 11.764], [1.164, 7.209, 6.697], [4.845, 2.131, 6.182], [5.746, 4.946, 5.946], [6.465, 3.783, 9.853], [7.076, 2.486, 12.008], [1.703, 10.051, 6.492], [1.074, 1.36, 10.621], [4.608, 8.89, 12.58], [8.347, 7.235, 12.305], [6.534, 5.045, 12.359], [5.318, 7.782, 7.82], [0.31, 5.913, 7.271], [3.46, 8.271, 6.145], [2.216, 3.987, 12.183], [8.858, 8.914, 8.97], [5.643, 9.071, 8.753], [2.579, 9.127, 11.062], [2.117, 8.838, 8.57], [7.311, 4.863, 5.481], [4.976, 3.59, 5.43], [1.847, 2.175, 7.774], [2.095, 8.552, 6.972], [9.566, 7.485, 9.618], [8.528, 9.154, 14.748], [7.95, 0.719, 10.176], [9.296, 1.217, 6.312], [8.403, 6.348, 13.664], [3.123, 3.9, 9.547], [4.357, 10.012, 9.071], [9.771, 6.56, 8.296], [0.493, 7.494, 10.345], [6.4, 3.652, 8.263], [5.002, 7.804, 6.22], [8.697, 2.614, 5.736], [8.542, 6.807, 10.74], [8.28, 0.032, 5.762], [10.449, 0.265, 10.176], [8.798, 0.575, 12.747], [3.3, 6.055, 11.05], [9.112, 0.026, 9.274], [7.596, 0.998, 11.73], [4.371, 7.538, 14.725], [6.719, 10.214, 6.167], [3.318, 1.574, 5.908], [5.481, 2.404, 7.692], [1.354, 1.109, 12.238], [9.334, 9.711, 13.493], [8.514, 4.124, 6.294], [2.423, 0.845, 9.878], [6.064, 8.851, 5.542], [6.226, 3.777, 11.459], [6.834, 7.836, 12.552], [1.253, 4.799, 8.003], [4.494, 9.062, 14.199], [6.211, 2.431, 21.747], [8.701, 9.59, 19.219], [7.676, 2.428, 23.139], [10.16, 0.861, 19.778], [1.88, 2.58, 19.01], [0.958, 5.931, 21.75], [0.958, 9.435, 21.746], [0.961, 2.434, 21.756], [8.934, 9.444, 21.549], [3.722, 7.685, 23.505], [7.51, 4.429, 19.14], [2.809, 0.297, 18.469], [5.859, 4.393, 15.751], [6.528, 4.176, 23.569], [3.685, 9.445, 21.55], [0.913, 0.849, 18.119], [5.105, 9.0, 17.749], [3.72, 4.183, 23.516], [5.098, 7.679, 22.04], [7.681, 5.928, 23.138], [4.962, 7.598, 19.988], [1.283, 7.684, 23.558], [8.936, 2.432, 21.557], [5.092, 0.681, 22.039], [2.234, 6.944, 14.843], [2.093, 7.818, 16.6], [7.669, 0.746, 19.695], [10.342, 0.684, 22.041], [4.87, 0.641, 19.966], [0.706, 1.587, 14.443], [0.941, 7.577, 18.172], [6.534, 7.679, 23.565], [3.716, 6.05, 19.426], [4.018, 9.352, 19.337], [7.681, 9.432, 23.135], [8.554, 2.435, 19.384], [7.47, 2.504, 17.522], [0.382, 10.023, 13.919], [2.43, 5.931, 23.135], [6.208, 9.43, 21.75], [2.429, 2.432, 23.144], [8.968, 4.183, 23.512], [9.364, 8.516, 12.398], [1.277, 0.681, 23.568], [1.892, 5.499, 18.52], [4.561, 4.098, 19.756], [5.159, 5.931, 17.987], [7.571, 7.658, 19.127], [8.968, 0.68, 23.514], [10.116, 7.628, 19.927], [8.605, 4.575, 15.887], [8.746, 6.044, 19.452], [6.525, 0.681, 23.564], [9.76, 6.377, 17.681], [3.719, 0.684, 23.512], [1.28, 4.185, 23.57], [10.346, 7.684, 22.037], [5.985, 3.97, 17.602], [9.049, 6.385, 15.615], [10.344, 4.18, 22.044], [2.557, 7.856, 19.349], [8.935, 5.934, 21.553], [8.973, 7.685, 23.506], [3.688, 5.929, 21.553], [2.43, 9.436, 23.134], [3.686, 2.436, 21.558], [5.093, 4.177, 22.044], [9.451, 1.628, 15.223], [6.209, 5.927, 21.753], [3.788, 2.213, 19.396], [0.374, 6.425, 15.05], [3.032, 5.137, 14.448], [0.103, 9.473, 18.068], [4.559, 2.482, 17.536], [5.984, 5.888, 14.249], [3.137, 9.998, 14.294], [1.873, 7.838, 13.058], [2.013, 7.297, 11.263], [0.825, 4.022, 18.648], [10.039, 4.274, 19.921], [1.926, 9.745, 12.8], [0.791, 3.551, 14.255], [5.577, 9.953, 15.069], [8.841, 2.866, 16.333], [7.898, 9.784, 17.462], [6.163, 7.511, 17.89], [3.779, 1.143, 15.857], [7.056, 7.342, 16.166], [10.122, 2.713, 17.805], [1.588, 1.158, 16.203], [7.146, 9.28, 15.918], [3.042, 2.427, 14.327]]}, "structure_after_r2SCAN": {"cell_angstrom": [10.5, 10.5, 29.0], "elements": "O O O O Si O Si O O O O O Si O O Si Si Si O Si Si O O O Si O Si O O Si O O O Si O O O O O Si Si O O Si O O O O O Si Si O O O O O O Si Si O Si O O O Si Si O O Si O O Si O Hf Hf O O O O O O O O O O O O Hf O O Hf Hf O O O Hf Hf O O Hf O Hf Hf O Hf Hf Hf Hf O O Hf O Hf O O O O O O O O O O Hf O O O O Hf Hf Hf Hf O O O O Hf O Hf O O Hf O O O O Sm O O Ga Ga O Ga O O Ga O Ga Sm O O O Ga O", "tags": "01001111001000010100011011110001001000001110110010001011111100011010110121211222221112211222122211121112112111222212111121112122211212222221211111111111111111111111", "positions_angstrom": [[7.958, 3.794, 7.79], [6.167, 8.566, 10.176], [5.118, 6.359, 5.49], [9.864, 5.05, 6.239], [2.846, 9.846, 9.617], [0.773, 2.862, 9.938], [3.286, 4.494, 11.091], [6.491, 10.336, 12.102], [9.252, 0.925, 7.941], [0.346, 1.408, 5.808], [4.638, 3.862, 11.716], [6.62, 9.999, 7.804], [1.799, 3.466, 8.752], [5.679, 4.941, 7.579], [5.818, 0.955, 5.631], [2.235, 3.849, 13.781], [1.825, 1.175, 6.486], [6.018, 8.854, 11.743], [1.164, 7.209, 6.697], [4.845, 2.131, 6.182], [5.746, 4.946, 5.946], [6.431, 3.754, 9.851], [6.928, 2.412, 11.98], [1.703, 10.051, 6.492], [1.03, 1.381, 10.556], [4.579, 8.788, 12.429], [8.349, 7.198, 12.137], [6.78, 5.023, 12.329], [5.318, 7.782, 7.82], [0.31, 5.913, 7.271], [3.46, 8.271, 6.145], [2.166, 4.003, 12.146], [8.858, 8.914, 8.97], [5.643, 9.071, 8.753], [2.495, 9.168, 11.06], [2.117, 8.838, 8.57], [7.311, 4.863, 5.481], [4.976, 3.59, 5.43], [1.847, 2.175, 7.774], [2.095, 8.552, 6.972], [9.545, 7.495, 9.58], [8.408, 9.038, 14.566], [7.929, 0.718, 10.157], [9.296, 1.217, 6.312], [8.866, 6.43, 13.412], [3.115, 3.888, 9.579], [4.357, 10.012, 9.071], [9.771, 6.56, 8.296], [0.443, 7.513, 10.34], [6.4, 3.652, 8.263], [5.002, 7.804, 6.22], [8.697, 2.614, 5.736], [8.482, 6.752, 10.589], [8.28, 0.032, 5.762], [10.445, 0.252, 10.12], [8.808, 0.667, 12.715], [3.242, 6.117, 11.038], [9.091, 0.017, 9.258], [7.539, 0.974, 11.699], [4.136, 7.634, 14.636], [6.719, 10.214, 6.167], [3.318, 1.574, 5.908], [5.481, 2.404, 7.692], [1.189, 1.181, 12.18], [9.222, 9.675, 13.33], [8.514, 4.124, 6.294], [2.416, 0.866, 9.876], [6.064, 8.851, 5.542], [6.252, 3.813, 11.458], [6.809, 7.674, 12.51], [1.253, 4.799, 8.003], [4.347, 9.104, 14.012], [5.71, 2.632, 21.458], [8.326, 9.737, 18.953], [7.175, 2.629, 22.851], [9.704, 1.027, 19.456], [1.355, 2.777, 18.658], [0.457, 6.132, 21.461], [0.458, 9.636, 21.458], [0.46, 2.635, 21.468], [8.433, 9.645, 21.26], [3.221, 7.886, 23.217], [7.01, 4.616, 18.975], [2.328, 0.521, 18.104], [5.411, 4.395, 15.663], [6.028, 4.377, 23.28], [3.184, 9.646, 21.261], [0.418, 1.037, 17.749], [4.653, 9.265, 17.479], [3.22, 4.384, 23.228], [4.597, 7.88, 21.751], [7.18, 6.129, 22.85], [4.448, 7.815, 19.693], [0.783, 7.884, 23.27], [8.436, 2.633, 21.268], [4.591, 0.882, 21.75], [2.055, 7.103, 14.83], [2.051, 8.192, 16.474], [7.228, 0.888, 19.419], [9.842, 0.885, 21.753], [4.309, 0.812, 19.693], [0.074, 1.733, 14.159], [0.519, 7.707, 17.698], [6.033, 7.88, 23.276], [3.203, 6.268, 19.142], [3.47, 9.529, 19.034], [7.18, 9.633, 22.847], [8.095, 2.578, 19.12], [6.988, 2.726, 17.317], [0.215, 10.024, 13.842], [1.93, 6.132, 22.847], [5.707, 9.631, 21.461], [1.928, 2.633, 22.855], [8.467, 4.384, 23.224], [9.132, 8.676, 12.082], [0.776, 0.882, 23.279], [1.436, 5.664, 18.168], [4.056, 4.304, 19.476], [4.667, 6.164, 17.7], [7.078, 7.874, 18.825], [8.467, 0.881, 23.225], [9.614, 7.86, 19.62], [8.063, 4.864, 15.484], [8.231, 6.252, 19.204], [6.024, 0.882, 23.276], [9.249, 6.465, 17.49], [3.218, 0.885, 23.224], [0.779, 4.386, 23.282], [9.845, 7.885, 21.748], [5.472, 4.144, 17.54], [8.73, 6.649, 15.405], [9.844, 4.381, 21.756], [2.015, 8.012, 19.08], [8.434, 6.135, 21.264], [8.472, 7.886, 23.217], [3.187, 6.13, 21.264], [1.929, 9.636, 22.845], [3.185, 2.637, 21.269], [4.592, 4.378, 21.755], [8.858, 1.935, 14.956], [5.708, 6.128, 21.465], [3.228, 2.397, 19.15], [0.211, 6.806, 15.557], [2.807, 5.273, 14.375], [-0.282, 9.618, 17.731], [4.137, 2.621, 17.402], [5.594, 5.798, 14.112], [3.019, 10.052, 14.043], [1.626, 7.874, 13.028], [1.944, 7.337, 11.27], [0.301, 4.234, 18.309], [9.572, 4.467, 19.638], [1.731, 9.841, 12.72], [0.672, 3.595, 14.166], [5.436, 10.014, 14.806], [8.266, 3.182, 16.079], [7.608, 10.02, 17.163], [5.675, 7.741, 17.592], [3.419, 1.08, 15.824], [6.736, 7.483, 15.936], [9.616, 2.924, 17.474], [1.065, 1.268, 15.835], [6.952, 9.391, 15.654], [3.088, 2.594, 14.317]]}, "notes_on_the_results": {"known_limit": "Where our DFT code holds a lanthanide's 4f shell in the core, it uses pslibrary's PAW files with an added f projector. That projector was set by agreement with VASP, so a repeat in VASP isn't wholly independent. "}, "run_times": ["melt and quench of 2 cells with the learned potential PET-MAD, 64 runs (164 atoms): 2,119 to 5,181 s each on 4 vCPUs (AMD EPYC, Intel Xeon).", "r²SCAN relaxation in our DFT code, 128 runs (164 atoms): 123 to 855 s each on 16 vCPUs (AMD EPYC, Intel Xeon).", "HSE06 single point in our DFT code, 4 runs (164 atoms): 440 to 937 s each on 16 vCPUs (AMD EPYC, Intel Xeon)."]}